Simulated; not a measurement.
{"formula": "Na3Cr2US6", "space_group": "C2/m", "property": "magnetic ground state among collinear orders", "method": {"name": "r²SCAN", "program": "dft", "known_error": "On compounds of Ce, Yb and the actinides in our tests, it told rightly whether a magnet has a net moment or is an antiferromagnet in 29 of 41, and gave moments to 30 of 43 that have no magnetic order. Its competing phases and elements may have used any of our builds. Put on one zero, their energies agreed within 0.13 meV per atom in nine of ten, but about one magnetic run in fifty ended in another state."}, "notes": ["The moments are spins alone, and a site's is that within a sphere whose radius is about 0.4 of its atom's shortest bond.", "A label such as S1 counts that element's sites, in the structure's order.", "The values with spin–orbit coupling rest on a further run, with no atom moved and the spins started along c. All the others leave it out. A small change in an actinide's spin doesn't show that the coupling matters little.", "The polarisation is averaged over about 0.1 eV.", "A partly filled 5f shell has several states in r²SCAN, and a calculation can end in one that is up to 0.1 eV per atom above the lowest, with another gap and another ranking of the magnetic orders.", "The moments on uranium are the spins alone, without the orbital moment, which opposes the spin and is usually as large or larger. The real moments on uranium, and their order, may be quite different, or they may vanish.", "r²SCAN can give a metal moments that are too large, or that the real one lacks, and can choose the wrong order.", "r²SCAN puts the magnetic metals Cr, Fe and Co too low in energy beside many of their compounds, so this crystal's energy above the hull may be too high."], "caution": "Some of these results are doubtful; see the notes after them.", "structure": {"cell": {"a": 6.447, "b": 11.172, "c": 6.961, "beta": 108.13}, "sites": [["Na", "2a", 0, 0, 0], ["Na", "4g", 0, 0.3373, 0], ["Cr", "4h", 0, 0.1671, 0.5], ["U", "2d", 0, 0.5, 0.5], ["S", "4i", 0.2129, 0, 0.7142], ["S", "8j", 0.2512, 0.3205, 0.7135]], "relaxed_in": "r²SCAN", "starting_structure": "a calculated one from the Alexandria database"}, "values": {"magnetic_order": "ferromagnetic", "kind_of_order_is_decided_in_this_method": false, "net_moment_μB_per_formula_unit": 9.0, "magnetisation_T": 0.44, "site_moments_μB": {"Cr": 3.09, "U": 2.17, "S1": -0.07, "S2": -0.07}, "spin_polarisation_at_fermi_level_percent": 100, "whole_band_gap_of_the_insulating_spin_eV": 2.78, "with_spin_orbit": {"sizes_of_spin_moments_μB": {"Cr": 3.11, "U": 2.0}, "net_spin_moment_μB_per_formula_unit": 8.88}, "without_it_on_the_same_k_points": {"sizes_of_spin_moments_μB": {"Cr": 3.09, "U": 2.17}, "net_spin_moment_μB_per_formula_unit": 9.0}, "list_of_orders": [{"order": "parallel spins", "energy_meV_per_magnetic_atom": 0}, {"order": "spins opposed in none of the Cr–Cr pairs at 3.72 Å, all of the Cr–U pairs at 6.96 Å and all of the Cr–Cr pairs at 6.96 Å", "energy_meV_per_magnetic_atom": 1.3}, {"order": "spins opposed in half of the Cr–Cr pairs at 3.72 Å, all of the Cr–U pairs at 6.96 Å and 3/4 of the Cr–Cr pairs at 6.96 Å", "energy_meV_per_magnetic_atom": 51}, {"order": "spins opposed in all of the Cr–Cr pairs at 3.72 Å, none of the Cr–U pairs at 6.96 Å and half of the Cr–Cr pairs at 6.96 Å", "energy_meV_per_magnetic_atom": 69}, {"order": "Cr opposed to U (spins opposed in none of the Cr–Cr pairs at 3.72 Å, all of the Cr–U pairs at 6.96 Å and none of the Cr–Cr pairs at 6.96 Å) (1.7 μB on U)", "energy_meV_per_magnetic_atom": 146}]}, "ground_state": {"method": "r²SCAN", "program": "dft", "energy_above_hull_meV_per_atom": 26}, "notes_on_the_results": {"notes": ["By their coarse meshes of k-points, the list's energies can be several meV off.", "The magnetic order is undecided, since the lowest states are too close to rank with confidence. One of them has opposed spins and no net moment, and the values are for another.", "This is the lowest state found from 17 collinear starts. The list's distances and energies, per Cr or U atom, are from rougher runs with fewer k-points, on the structure relaxed from parallel spins. With the full k-points, and relaxed only where that promised a gain, the best other state lies 1.3 meV per Cr or U atom higher. The list leaves out further states, from +56 up.", "It is a half-metal, with its gap in the minority spin. r²SCAN puts the filled 5f levels of uranium too high and the empty ones too low, which can close a gap, and then makes its magnetic order and spin polarisation unreliable.", "The ground state's bands, in r²SCAN, touch or overlap only slightly, and that functional can close a real gap.", "Spin–orbit coupling takes the ground state's density of states at the Fermi level from 0.08 to 0.11 per eV per atom."]}}